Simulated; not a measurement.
{"formula": "Sr3Al2Ge2", "space_group": "Immm", "property": "phonon spectrum", "method": {"name": "harmonic phonons by finite displacements in r²SCAN", "program": "The DFT code for the forces and phonopy 4.13 for the interpolation, with our own scripts for the force constants and sums", "known_error": "In our tests on crystals that r²SCAN makes metals without moments, the entropy at 298 K was typically 2% from the measured one and at worst 13% too low (13 crystals), the highest optical frequency at Γ, without any longitudinal shift, typically 4% and at worst 14% (14), and the zone's boundary wasn't tested."}, "notes": ["The force constants are from frozen waves at 12 distinct wavevectors, on a superlattice that is at least 12 Å across.", "The electrons are smeared by 0.15 eV, which weakens any anomaly that comes from the Fermi surface.", "The sums over the modes are given whether or not the crystal survives to each temperature, and leave out anharmonicity, thermal expansion and the electrons' part.", "The k-points can move a metal's low modes far: in our tests a denser mesh raised one by half in one metal, and made a large imaginary one real in another.", "An instability that the Fermi surface causes between the calculated wavevectors could be missed, as could a weak one to a uniform strain.", "The Debye temperature is that of a Debye spectrum with the same mean frequency, and can lie far from the usual one, which rests on the sound waves.", "The dispersion's lines are in the reciprocal axes of the conventional cell, and run from Γ up to the wave that doubles the primitive cell. A point with * is interpolated, which is least sure for the lowest branches, and can make a real mode imaginary.", "Wavevectors q are in the reciprocal axes of the conventional cell."], "structure": {"cell": {"a": 4.234, "b": 4.87, "c": 19.234}, "sites": [["Sr", "2a", 0, 0, 0], ["Sr", "4j", 0.5, 0, 0.1844], ["Al", "4i", 0, 0, 0.4336], ["Ge", "4j", 0.5, 0, 0.3595]], "relaxed_in": "r²SCAN", "starting_structure": "a calculated one from the Materials Project"}, "values": {"has_imaginary_modes": false, "highest_frequency_cm-1": 388, "optical_frequencies_at_gamma_cm-1": [68, 73, 87, 88, 101, 118, 119, 121, 121, 124, 129, 142, 175, 199, 267, 295, 301, 388], "frequencies_at_zone_boundary_cm-1": {"q = (0, 0, 1)": [38, 42, 45, 54, 67, 87, 92, 97, 112, 113, 118, 128, 128, 130, 136, 174, 200, 268, 295, 301, 388], "q = (1/2, 1/2, 0)": [76, 76, 87, 90, 95, 98, 105, 106, 112, 119, 122, 123, 129, 138, 144, 170, 195, 250, 287, 297, 376], "q = (0, 1/2, 1/2)": [78, 81, 81, 83, 87, 88, 94, 98, 108, 110, 112, 113, 123, 130, 138, 172, 180, 265, 293, 302, 388], "q = (1/2, 0, 1/2)": [86, 88, 91, 94, 95, 98, 98, 100, 106, 112, 119, 127, 140, 142, 171, 186, 195, 244, 282, 306, 370]}, "dispersion_cm-1": {"(ζ, 0, 0)": {"ζ = 0": [0, 0, 0, 68, 73, 87, 89, 101, 118, 119, 121, 121, 124, 129, 141, 175, 199, 267, 295, 301, 388], "ζ = 1/4*": [53, 56, 81, 83, 87, 89, 95, 105, 112, 114, 120, 128, 132, 142, 147, 179, 196, 246, 291, 299, 378], "ζ = 1/2": [85, 91, 91, 93, 94, 98, 98, 100, 106, 111, 118, 129, 139, 142, 171, 186, 195, 244, 283, 306, 370], "ζ = 3/4*": [63, 66, 67, 70, 96, 98, 100, 108, 109, 112, 118, 118, 130, 142, 150, 180, 196, 247, 289, 306, 378], "ζ = 1": [38, 42, 45, 54, 67, 87, 92, 97, 112, 113, 118, 128, 128, 130, 136, 174, 200, 268, 295, 301, 388]}, "(0, ζ, 0)": {"ζ = 0": [0, 0, 0, 68, 73, 87, 89, 101, 118, 119, 121, 121, 124, 129, 141, 175, 199, 267, 295, 301, 388], "ζ = 1/4*": [46, 50, 71, 79, 80, 89, 91, 96, 109, 110, 117, 123, 126, 132, 137, 172, 192, 266, 294, 302, 387], "ζ = 1/2": [76, 81, 81, 83, 88, 88, 94, 100, 108, 110, 112, 113, 123, 130, 139, 172, 180, 265, 293, 302, 387], "ζ = 3/4*": [58, 62, 66, 68, 82, 95, 96, 103, 103, 114, 116, 119, 121, 123, 140, 176, 189, 266, 294, 301, 388], "ζ = 1": [38, 42, 45, 54, 67, 87, 92, 97, 112, 113, 118, 128, 128, 130, 136, 174, 200, 268, 295, 301, 388]}, "(0, 0, ζ)": {"ζ = 0": [0, 0, 0, 68, 73, 87, 89, 101, 118, 119, 121, 121, 124, 129, 141, 175, 199, 267, 295, 301, 388], "ζ = 1/4*": [12, 12, 21, 66, 70, 89, 89, 101, 117, 118, 120, 123, 125, 129, 140, 175, 199, 267, 295, 301, 388], "ζ = 1/2": [23, 23, 41, 60, 65, 90, 93, 97, 114, 116, 119, 126, 126, 129, 138, 175, 200, 268, 295, 301, 388], "ζ = 3/4*": [33, 34, 53, 58, 58, 92, 92, 96, 113, 114, 118, 127, 128, 130, 136, 174, 200, 268, 295, 301, 388], "ζ = 1": [38, 42, 45, 54, 67, 87, 92, 97, 112, 113, 118, 128, 128, 130, 136, 174, 200, 268, 295, 301, 388]}}, "density_of_states": {"bin_width_cm-1": 20, "percent_of_modes": [0, 1, 2, 9, 20, 20, 14, 5, 5, 5, 0, 0, 4, 1, 6, 4, 0, 0, 2, 2]}, "mean_frequency_cm-1": 150, "mean_frequency_by_element_cm-1": {"Sr": 103, "Al": 242, "Ge": 128}, "debye_temperature_of_the_mean_frequency_K": 288, "widest_gap_cm-1": 62, "branch_groups": [{"branches": 17, "range_cm-1": [0, 200], "kinetic_energy_percent": {"Sr": 53, "Ge": 32, "Al": 15}}, {"branches": 1, "range_cm-1": [243, 268], "kinetic_energy_percent": {"Al": 77, "Ge": 20}}, {"branches": 2, "range_cm-1": [282, 308], "kinetic_energy_percent": {"Al": 83, "Ge": 16}}, {"branches": 1, "range_cm-1": [370, 388], "kinetic_energy_percent": {"Al": 97}}], "zero_point_energy_meV_per_atom": 27.9, "vibrational_free_energy_meV_per_atom": {"50 K": 27, "100 K": 22, "200 K": 0, "298 K": -33, "600 K": -178, "1000 K": -430}, "vibrational_entropy_J_per_K_mol_atoms": {"50 K": 4.5, "100 K": 13.9, "200 K": 27.8, "298 K": 37.0, "600 K": 54.0, "1000 K": 66.6}, "isochoric_heat_capacity_J_per_K_mol_atoms": {"50 K": 9.4, "100 K": 17.3, "200 K": 22.3, "298 K": 23.6, "600 K": 24.6, "1000 K": 24.8}, "isochoric_specific_heat_at_298_K_J_per_g_K": 0.358, "mean_on_site_force_constant_N_per_m": {"Sr": 59, "Al": 106, "Ge": 84}, "rms_displacement_along_one_axis_at_298_K_Å": {"Sr": 0.102, "Al": 0.1, "Ge": 0.099}, "rms_displacement_along_one_axis_at_0_K_Å": {"Sr": 0.045, "Al": 0.056, "Ge": 0.046}, "rms_displacement_by_axis_at_298_K_Å": {"Sr": {"a": 0.101, "b": 0.102, "c": 0.103}, "Al": {"a": 0.091, "b": 0.118, "c": 0.088}, "Ge": {"a": 0.084, "b": 0.114, "c": 0.098}}}, "ground_state": {"method": "r²SCAN", "program": "dft", "energy_above_hull_meV_per_atom": 0, "magnetic_order": "none"}, "notes_on_the_results": {"notes": ["The zone's boundary is listed only where a wave doubles the cell. The softest mode there has 50% of its kinetic energy on Sr, 36% on Ge and 14% on Al, and moves the atoms mostly along a."]}, "run_times": {"this_property": ["r²SCAN single point (7 atoms, 512 k-points): 21 s on 4 vCPUs (AMD EPYC).", "r²SCAN single point, 72 runs: from 20 s (7 atoms, 512 k-points) to 1.8 min (28 atoms, 128 k-points) on 16 vCPUs (AMD EPYC), summing to 76 min.", "phonopy, phonon spectrum and thermal properties from given force constants (7 atoms): 2 s on 4 vCPUs (AMD EPYC).", "phonopy, phonon density of states from given force constants (7 atoms): 2 s on 4 vCPUs (AMD EPYC).", "phonopy, phonon dispersion from given force constants (7 atoms): 2 s on 4 vCPUs (AMD EPYC).", "Together these used 20 vCPU-hours."]}}